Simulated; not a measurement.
{"formula": "Li2Rh3B2", "space_group": "Pbam", "property": "Seebeck coefficient against doping and temperature", "of": {"carriers": "electrons"}, "method": {"name": "Boltzmann equation at a constant relaxation time, on r²SCAN's bands with spin–orbit coupling", "program": "The DFT code and BoltzTraP2 26.3.1", "known_error": "In our tests on six undoped semimetals at 300 K, it had the wrong sign in four, and missed the measured coefficients by 9 to 177 μV/K. In later tests with the DFT code on ScAs and WSi₂, whose bands overlap by over 1 eV, it had the right signs, and missed their small coefficients by up to 7 μV/K. Our only test on a doped crystal whose bands overlap by over 0.1 eV in r²SCAN was Cu₃SbSe₄, which is really a semiconductor, and there it missed measured coefficients by up to 340 μV/K."}, "notes": ["Each mass is that of one parabolic band with as many electrons and the same conductivity or Seebeck coefficient. Those are of the electrons alone, and count the undoped crystal's own among them.", "The values without an axis are for grains of all orientations side by side.", "While one sign of carrier conducts, the coefficient depends on how the relaxation time changes with energy, and not on its length. The second set of values has scattering in proportion to the density of states, which in doped crystals missed measurements by more, nearly always falling short, and sometimes had the wrong sign. Among undoped semimetals it had the measured sign in CoSi, NbP, NbAs, TaAs and ScAs, but on r²SCAN's bands not in Fe₂VAl.", "Doping only moves the Fermi level in the static crystal's bands, which is crude at 10²¹ per cm³. Phonon drag and polarons are left out, and whether the crystal can be so doped or so heated isn't calculated."], "caution": "Some of these results are doubtful; see the notes after them.", "structure": {"cell": {"a": 5.753, "b": 9.461, "c": 2.828}, "sites": [["Li", "4g", 0.161, 0.4256, 0], ["Rh", "2b", 0, 0, 0.5], ["Rh", "4h", 0.1664, 0.7216, 0.5], ["B", "4g", 0.0631, 0.1688, 0]], "relaxed_in": "r²SCAN", "starting_structure": "a calculated one from the Materials Project"}, "values": {"seebeck_coefficient_microvolt_per_K": null}, "ground_state": {"method": "r²SCAN", "program": "dft", "energy_above_hull_meV_per_atom": 0, "magnetic_order": "none"}, "notes_on_the_results": {"notes": ["The interpolation puts a band edge 52 meV beyond every calculated level, which is more than our check allows. So the figures are only a guide, and aren't counted as this crystal's values.", "The undoped crystal's own electrons and holes change the coefficient by 10 μV/K or more up to 10²¹ per cm³ at 300 K, up to 10²¹ at 600 K and up to 10²¹ at 900 K, and the second set's often at heavier doping and lower temperature too. Those values, of which some even have their sign reversed, hang on the overlap, and on giving electrons and holes the same relaxation time. r²SCAN can close a real gap.", "The bands have an overlap of 2.17 eV, against an overlap of 1.95 eV without spin–orbit coupling. A narrow gap or an overlap can change much with the method, and these results with it.", "Within 0.3 eV of their bottom, the conduction bands have minima at a point near k = (0.5, 0, 0.1) (2 valleys) and at a point near k = (0.36, 0.5, 0.09) (4 valleys, 0.06 eV higher). Here k is in the reciprocal axes of the conventional cell. Valleys with a barrier of under 15 meV between them count as one.", "BoltzTraP2 interpolated the bands from 813 k-points that symmetry leaves distinct, and misses further points in and around the overlap by about 11 meV.", "If the real crystal has a gap, even HSE06 may leave it too narrow or closed, since the structure was relaxed without one, which can move the bonds that set it.", "The undoped values hang on the overlap, and the coefficient above all on the assumption that electrons and holes have the same relaxation time. At 300, 600 and 900 K the two sets disagree even in its sign, so the bands alone don't settle it.", "The highest power factor is sought among the dopings of 10¹⁷ to 10²¹ per cm³ that give the coefficient the carriers' own sign, and leave the Fermi level within 0.5 eV of the overlap. At 300 and 600 K it is still rising at one of those limits. At 900 K there is no such doping. At 300 and 600 K its coefficient is under 100 μV/K in size, so the carriers' own conduction of heat would leave a poor thermoelectric."]}, "run_times": {"this_property": ["r²SCAN+SOC single point with band energies, 4 runs (14 atoms, 300 k-points): from 22 s (bands at 54 k-points) to 78 s (bands at 272 k-points) on 16 vCPUs (Intel Xeon), summing to 3.3 min.", "BoltzTraP2, band interpolation and Boltzmann transport (14 atoms, 20 bands, 813 irreducible k-points): 31 s on 4 vCPUs (Intel Xeon).", "BoltzTraP2, band interpolation and search for valleys (14 atoms, 20 bands, 813 irreducible k-points): 19 s on 4 vCPUs (Intel Xeon).", "Together these used 56 vCPU-minutes."]}}